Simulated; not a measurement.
{"formula": "Cd", "space_group": "P6_3/mmc", "property": "the elastic constants, and the bulk, shear and Young's moduli", "method": {"name": "small strains, starting from the crystal as relaxed in vdW-DF-cx", "program": "VASP 6.6.1", "run_in": "vdW-DF-cx", "as_run": ["VASP strained the relaxed crystal, in vdW-DF-cx."], "by_quantity": ["bulk modulus: vdW-DF-cx, Hill's mean"], "in_general": "The cell is strained slightly along each independent direction, its atoms are relaxed, and the elastic constants are read from the stresses, in the ground state's own method and magnetic order. The moduli are Hill's means for a dense polycrystal at 0 K. They say how a perfect crystal gives at first, and nothing of when it yields or breaks. Our DFT code, VASP or ABINIT gives the forces and stresses, and our own scripts fit the constants to them. Outside our DFT code they also relax the atoms, and they correct VASP's stress for its cutoff."}, "notes": ["VASP strained the relaxed crystal, in vdW-DF-cx."], "values": {"bulk_modulus_in_GPa": 56, "shear_modulus_in_GPa": 25, "Young's_modulus_in_GPa": 65}, "structure": {"cell": {"a": 2.95, "c": 5.613}, "sites": [["Cd", "2c", "1/3", "2/3", 0.25]], "relaxed_in": "vdW-DF-cx", "starting_structure": "a measured one from the Crystallography Open Database"}, "notes_on_the_results": {"notes": ["Elastic constants in GPa (atoms relaxed under strains of about 2%, x along a and y in the plane of a and b): C₁₁ = 127, C₁₂ = 50.7, C₁₃ = 35.9, C₃₃ = 54.4, C₄₄ = 17.4.", "A polycrystal, by Hill's mean: bulk modulus 55.6 GPa, shear modulus 24.9 GPa, Young's modulus 65.0 GPa, Poisson's ratio 0.30."]}, "run_times": {"this_calculation": ["The learned potential PET-OMat, finite-difference Hessian to precondition DFT's relaxation, 4 runs (2 atoms): 1 to 10 s each on 4 vCPUs (AMD EPYC), summing to 20 s.", "VASP, vdW-DF-cx relaxation in a fixed cell for the elastic constants, 4 runs (2 atoms, 11,760 k-points): from 57 s (1 step) to 10 min (3 steps) on 16 vCPUs (AMD EPYC), summing to 20 min.", "Together these used 5.4 vCPU-hours."]}}